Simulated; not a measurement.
{"series": "Core levels after adsorption of H2S on bare HfO₂", "what_changes": "its form and face", "about": "These values are gathered from the members' own records, and the series may have further members that aren't given here. A pair of members is compared in the methods that have both. The methods disagree on it if two put it in opposite orders, each by more than any stated margin, and it's otherwise too close to tell if one is within that margin. Signs are counted likewise. A percentage is null where the mean size is within the margin. Agreement between methods doesn't show that they're right.", "quantities": [{"quantity": "S 2p3/2 binding energy from the clean face's vacuum level, in eV", "methods_and_checks": ["Plane-wave PAW DFT in VASP 6.6.1, as the difference of total energies with and without a core hole, corrected on a surface for the hole's periodic images. Each functional takes the same structure, which r²SCAN+rVV10 in our DFT code relaxed, mostly from a learned potential's proposal. Each element's binding energies are tied to one measured line, so the functionals' agreement on their size shows little, and it's their changes between members that test them. The runs have a frozen core, and on our test molecules r²SCAN's 2p shifts of Al, Si, P and S were on average 6 to 7% larger than all-electron PySCF's, by up to 0.6 eV, and some metals' were off by as large a share or more. A small shift whose initial- and final-state parts nearly cancel can be off by a larger one. A member with unlike atoms of an element gives the sort that its note names. Unless the quantity names an element, that atom can be of another element from one member to the next, as the one that binds comes first. Outside metals each face has its own zero, its vacuum level, so a change of binding energy between faces includes that of their potentials, and spectra wouldn't show it as it stands. Members can differ in their site and coverage, and their own records have the known errors."], "members": [{"member": "bare monoclinic HfO₂(-111)", "note": "2p3/2 of S in H2S, bonded to 2 H, and to Hf of the surface; its sort is unchecked against measurements", "r²SCAN": 168.83, "HSE06": 168.9, "PBEsol": 168.78}, {"member": "bare monoclinic HfO₂(001)", "note": "2p3/2 of S in H2S, bonded to 2 H, and to Hf of the surface; its sort is unchecked against measurements", "r²SCAN": 169.49, "HSE06": 169.58, "PBEsol": 169.41}], "agreement": {"margin": 0.1, "all methods": {"on_each_member's_sign": {"agree": 2, "disagree": 0}, "on_each_pair's_order": {"agree": 1, "disagree": 0}}, "HSE06 against r²SCAN": {"on_each_member's_sign": {"agree": 2, "disagree": 0}, "on_each_pair's_order": {"agree": 1, "disagree": 0}, "mean_difference": 0.08, "mean_absolute_difference_as_percent_of_the_mean_size": 0.0, "mean_absolute_difference_in_changes_between_members_as_percent_of_their_mean_size": 3.0}, "PBEsol against r²SCAN": {"on_each_member's_sign": {"agree": 2, "disagree": 0}, "on_each_pair's_order": {"agree": 1, "disagree": 0}, "mean_difference": -0.065, "mean_absolute_difference_as_percent_of_the_mean_size": 0.0, "mean_absolute_difference_in_changes_between_members_as_percent_of_their_mean_size": 4.5}}}, {"quantity": "shift from free H2S's S bonded to 2 H, in eV", "methods_and_checks": ["Plane-wave PAW DFT in VASP 6.6.1, as the difference of total energies with and without a core hole, corrected on a surface for the hole's periodic images. Each functional takes the same structure, which r²SCAN+rVV10 in our DFT code relaxed, mostly from a learned potential's proposal. Each element's binding energies are tied to one measured line, so the functionals' agreement on their size shows little, and it's their changes between members that test them. The runs have a frozen core, and on our test molecules r²SCAN's 2p shifts of Al, Si, P and S were on average 6 to 7% larger than all-electron PySCF's, by up to 0.6 eV, and some metals' were off by as large a share or more. A small shift whose initial- and final-state parts nearly cancel can be off by a larger one. A member with unlike atoms of an element gives the sort that its note names. Unless the quantity names an element, that atom can be of another element from one member to the next, as the one that binds comes first. Outside metals each face has its own zero, its vacuum level, so a change of binding energy between faces includes that of their potentials, and spectra wouldn't show it as it stands. Members can differ in their site and coverage, and their own records have the known errors."], "members": [{"member": "bare monoclinic HfO₂(-111)", "note": "2p3/2 of S in H2S, bonded to 2 H, and to Hf of the surface; counted from free H2S's S bonded to 2 H; its sort is unchecked against measurements", "r²SCAN": -1.37, "HSE06": -1.3, "PBEsol": -1.42}, {"member": "bare monoclinic HfO₂(001)", "note": "2p3/2 of S in H2S, bonded to 2 H, and to Hf of the surface; counted from free H2S's S bonded to 2 H; its sort is unchecked against measurements", "r²SCAN": -0.71, "HSE06": -0.62, "PBEsol": -0.79}], "agreement": {"margin": 0.1, "all methods": {"on_each_member's_sign": {"agree": 2, "disagree": 0}, "on_each_pair's_order": {"agree": 1, "disagree": 0}}, "HSE06 against r²SCAN": {"on_each_member's_sign": {"agree": 2, "disagree": 0}, "on_each_pair's_order": {"agree": 1, "disagree": 0}, "mean_difference": 0.08, "mean_absolute_difference_as_percent_of_the_mean_size": 7.7, "mean_absolute_difference_in_changes_between_members_as_percent_of_their_mean_size": 3.0}, "PBEsol against r²SCAN": {"on_each_member's_sign": {"agree": 2, "disagree": 0}, "on_each_pair's_order": {"agree": 1, "disagree": 0}, "mean_difference": -0.065, "mean_absolute_difference_as_percent_of_the_mean_size": 6.2, "mean_absolute_difference_in_changes_between_members_as_percent_of_their_mean_size": 4.5}}}, {"quantity": "shift from the substrate's own line, of a surface atom that the species has changed, in eV", "methods_and_checks": ["Plane-wave PAW DFT in VASP 6.6.1, as the difference of total energies with and without a core hole, corrected on a surface for the hole's periodic images. Each functional takes the same structure, which r²SCAN+rVV10 in our DFT code relaxed, mostly from a learned potential's proposal. Each element's binding energies are tied to one measured line, so the functionals' agreement on their size shows little, and it's their changes between members that test them. The runs have a frozen core, and on our test molecules r²SCAN's 2p shifts of Al, Si, P and S were on average 6 to 7% larger than all-electron PySCF's, by up to 0.6 eV, and some metals' were off by as large a share or more. A small shift whose initial- and final-state parts nearly cancel can be off by a larger one. A member with unlike atoms of an element gives the sort that its note names. Unless the quantity names an element, that atom can be of another element from one member to the next, as the one that binds comes first. Outside metals each face has its own zero, its vacuum level, so a change of binding energy between faces includes that of their potentials, and spectra wouldn't show it as it stands. Members can differ in their site and coverage, and their own records have the known errors."], "members": [{"member": "bare monoclinic HfO₂(-111)", "note": "4f7/2 of surface Hf bonded to 6 O, and to S of the species; its sort is unchecked against measurements", "r²SCAN": 0.23, "HSE06": 0.25, "PBEsol": 0.21}, {"member": "bare monoclinic HfO₂(001)", "note": "4f7/2 of surface Hf bonded to 5 O, and to S of the species; its sort is unchecked against measurements", "r²SCAN": -0.01, "HSE06": -0.01, "PBEsol": 0.0}], "agreement": {"margin": 0.1, "all methods": {"on_each_member's_sign": {"agree": 1, "disagree": 0, "too_close_to_tell": 1}, "on_each_pair's_order": {"agree": 1, "disagree": 0}}, "HSE06 against r²SCAN": {"on_each_member's_sign": {"agree": 1, "disagree": 0, "too_close_to_tell": 1}, "on_each_pair's_order": {"agree": 1, "disagree": 0}, "mean_difference": 0.01, "mean_absolute_difference_as_percent_of_the_mean_size": 8.3, "mean_absolute_difference_in_changes_between_members_as_percent_of_their_mean_size": 8.3}, "PBEsol against r²SCAN": {"on_each_member's_sign": {"agree": 1, "disagree": 0, "too_close_to_tell": 1}, "on_each_pair's_order": {"agree": 1, "disagree": 0}, "mean_difference": -0.005, "mean_absolute_difference_as_percent_of_the_mean_size": 12.5, "mean_absolute_difference_in_changes_between_members_as_percent_of_their_mean_size": 12.5}}}]}